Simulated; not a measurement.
{"material": "amorphous SiO₂/largely crystalline HfO₂ with an oxide layer of 75% Na and 25% In", "family": "dipole layers between amorphous silica and largely crystalline hafnia", "design": {"dopant": "In", "codopant": "Na", "share": 75}, "added_cations_1e14_per_cm2": {"In": 1.81, "Na": 5.44}, "method": "Learned potentials made this structure. NEP89 quenched the two films, and PET-MAD relaxed them, and then, with every mass set to 25 u, melted the middle of the stack at 5000 K, held it at 3200 K for 4.5 ps, cooled it to 1400 K in 9 ps and then to 100 K, and relaxed it. r²SCAN at 500 eV (PAW, Γ point, dipole correction) then relaxed it for up to 12 steps, towards 0.12 eV/Å. Atoms tagged 0 stayed where the potentials put them, and those tagged 2 moved as one body. The undoped stacks' and crystalline oxides' values were calculated beforehand in the DFT code, with the same PAW files. A threshold shift is the vacuum step of a blank, which is the same stack with a layer of HfO₂, less this stack's.", "check_against_measurements": "This method missed its check: for six elements, differences between mean shifts were 0.32 V off, where 0.25 was allowed and predicting no change gives 0.44. That supports a large change's direction, and not its size. The other quantities are unchecked. No measured shift was compared for In. No measured shift was compared for Na.", "limits": "There is no silicon channel, gate metal or fixed charge, and the layer was put at the interface by hand. The potentials have no explicit long-range electrostatics. PET-MAD's energies favour large dipoles more than r²SCAN's do, so it probably exaggerates differences between layers. The slab's free faces can set its gap. The melt's height is fixed by an assumed volume for each oxide, which the added thickness mostly repeats.", "note": "This is one small glass. Its step scatters from glass to glass by 0.6 to 1.2 V, depending on the layer, so only the mean of many is a prediction. A state's shares are as the DFT code divides it among the atoms, and another division would give other shares.", "zero_of_the_shifts": "The blank only adds HfO₂ to HfO₂, which should shift nothing, yet its vacuum step lies 0.26 ± 0.05 V from that of the stack with no layer, for an unknown cause. So the zero of these shifts is unsure by about that much, and those from the blank were mostly more negative than the measured ones.", "threshold_shift_of_all_cells_V": {"mean": -1.382, "standard_error": 0.087, "cells": 126, "mean_from_the_stack_with_no_layer": -1.115}, "r2SCAN": {"vacuum_step_hafnia_less_silica_eV": -0.206, "slab_gap_eV": 2.741, "highest_filled_state_shares": {"Si": 0.0, "O": 0.95, "Hf": 0.04, "Na": 0.0, "In": 0.0}, "lowest_empty_state_shares": {"Si": 0.02, "O": 0.52, "Hf": 0.04, "Na": 0.04, "In": 0.38}, "threshold_shift_V": -1.302, "largest_force_left_eV_per_angstrom": 0.063, "dopants": {"In": {"effective_coordination_number": 4.2, "oxygen_bond_angstrom": 2.081, "share_of_its_oxygens_on_Si": 0.22, "share_of_its_oxygens_on_Hf": 0.89}, "Na": {"effective_coordination_number": 3.93, "oxygen_bond_angstrom": 2.323, "share_of_its_oxygens_on_Si": 0.62, "share_of_its_oxygens_on_Hf": 0.62}}, "Si_O_Si_bridges": 40, "oxygens_on_one_Si": 16, "O_O_bonds": 0}, "structure_from_the_learned_potentials": {"cell_angstrom": [10.5, 10.5, 28.0], "elements": "Si O O O O O O Si O Si O O Si O Si Si O O O O O O O Si O Si Si Si O Si O O Si O Si O O O Si Si O O O O O O Si Si O O O O O O Si Si O O O O O Si Si O O O O Si O Si O Si O Hf Hf O Hf Hf Hf O O Hf Hf O O Hf Hf O Hf O O O O O O O Hf O Hf Hf O O O Hf O O O O O O Hf O O Hf O O O Hf O O O Hf O O O Hf O Hf O O O O O O O Hf Hf O Hf Hf O O O O Na O In O Na O O Na In Na O Na O Na", "tags": "00010101010100010110011010101001110000010110100111100011001011001011111012222121222122121121212221111221221122111111122222211221112121211221211111111111111111", "positions_angstrom": [[4.192, 7.309, 6.181], [10.113, 2.678, 6.857], [5.676, 0.878, 5.059], [4.082, 5.774, 12.696], [7.445, 2.252, 6.565], [2.985, 8.007, 12.153], [2.158, 2.069, 6.336], [7.338, 9.392, 10.068], [2.629, 6.923, 5.954], [10.28, 1.321, 14.533], [1.363, 6.406, 8.282], [2.05, 5.912, 10.805], [7.486, 5.762, 8.516], [6.693, 7.176, 8.403], [5.198, 10.013, 5.878], [7.696, 1.854, 10.027], [8.448, 8.192, 6.315], [7.631, 5.247, 10.012], [8.691, 8.739, 16.794], [10.499, 6.681, 5.914], [5.989, 3.708, 5.191], [3.69, 3.065, 10.244], [0.131, 7.655, 10.154], [3.377, 1.341, 7.132], [1.91, 10.307, 12.558], [1.363, 6.176, 6.654], [0.799, 0.702, 11.817], [5.959, 2.256, 5.942], [4.563, 0.826, 11.302], [1.162, 3.162, 7.017], [6.44, 9.789, 6.9], [5.56, 9.628, 16.942], [0.782, 6.203, 9.808], [10.325, 10.176, 10.986], [8.837, 1.728, 7.162], [5.156, 6.067, 5.822], [8.263, 9.516, 8.718], [6.666, 4.734, 7.562], [5.213, 7.354, 9.019], [8.851, 4.589, 10.93], [4.788, 8.552, 5.275], [5.648, 3.119, 12.169], [4.459, 6.594, 10.207], [4.737, 2.256, 7.042], [6.204, 2.414, 9.759], [1.644, 3.34, 8.573], [6.424, 5.077, 5.968], [5.009, 2.269, 10.885], [10.36, 8.185, 12.725], [4.646, 4.858, 14.976], [8.563, 2.94, 10.876], [8.926, 6.031, 7.832], [8.643, 1.626, 8.77], [3.774, 10.405, 6.548], [3.933, 6.184, 14.292], [8.495, 7.182, 16.904], [4.245, 7.67, 7.779], [7.83, 5.786, 5.467], [5.783, 8.802, 9.863], [1.404, 4.589, 6.331], [8.791, 4.984, 12.442], [9.902, 8.618, 11.234], [8.938, 6.659, 6.322], [8.978, 0.225, 6.55], [10.474, 1.591, 12.912], [2.813, 1.052, 8.629], [10.224, 5.008, 10.106], [2.39, 2.334, 9.613], [1.425, 1.74, 10.744], [3.36, 6.604, 11.454], [8.258, 8.464, 11.085], [8.029, 9.513, 7.107], [7.615, 6.278, 17.949], [9.522, 1.599, 22.514], [4.275, 9.432, 21.413], [0.776, 7.993, 22.937], [6.024, 1.597, 22.515], [6.008, 5.866, 16.506], [9.522, 6.848, 22.513], [4.131, 9.491, 19.191], [2.524, 8.315, 21.121], [7.772, 9.435, 21.416], [2.524, 6.845, 22.51], [4.647, 1.513, 18.864], [0.77, 5.552, 22.88], [0.774, 4.181, 21.412], [9.352, 4.973, 18.692], [7.768, 5.555, 22.886], [2.384, 0.783, 15.581], [2.33, 4.693, 17.022], [7.775, 2.747, 22.94], [0.94, 1.723, 19.064], [6.024, 3.067, 21.125], [0.746, 9.526, 19.27], [7.775, 7.996, 22.941], [4.273, 7.993, 22.939], [7.772, 4.185, 21.414], [0.79, 4.54, 19.2], [0.256, 9.008, 17.406], [6.002, 10.415, 18.773], [7.856, 9.823, 19.326], [2.524, 3.065, 21.119], [4.272, 2.744, 22.939], [1.115, 6.141, 16.286], [7.769, 0.306, 22.889], [9.512, 0.346, 20.929], [4.337, 4.24, 19.29], [6.222, 3.96, 16.928], [0.776, 2.743, 22.938], [2.519, 0.341, 20.928], [2.671, 0.627, 18.866], [2.317, 9.924, 17.198], [4.7, 6.766, 17.683], [3.928, 8.517, 16.82], [2.671, 1.923, 17.201], [2.349, 6.446, 14.547], [0.611, 10.401, 14.795], [0.774, 9.431, 21.412], [9.522, 8.32, 21.125], [6.019, 0.344, 20.929], [0.77, 0.302, 22.882], [4.274, 4.182, 21.412], [2.52, 5.591, 20.927], [7.23, 1.533, 18.26], [8.742, 1.556, 14.831], [6.024, 6.845, 22.513], [6.018, 5.594, 20.927], [5.94, 3.143, 18.729], [0.818, 2.263, 15.439], [0.588, 7.966, 15.507], [4.274, 0.302, 22.884], [10.218, 4.7, 16.615], [6.025, 8.318, 21.125], [3.829, 1.516, 14.471], [9.511, 5.595, 20.928], [1.013, 3.14, 17.514], [9.314, 1.048, 18.927], [9.523, 3.069, 21.125], [2.524, 1.596, 22.512], [1.567, 8.622, 13.782], [4.273, 5.551, 22.883], [7.753, 6.573, 15.559], [7.654, 4.102, 19.375], [9.488, 2.964, 18.124], [7.71, 0.024, 16.069], [2.146, 7.336, 17.609], [3.0, 5.74, 18.788], [7.427, 0.392, 10.73], [8.196, 2.82, 13.029], [10.007, 6.888, 17.65], [4.826, 7.266, 15.135], [8.365, 3.239, 16.216], [4.554, 3.203, 13.81], [3.394, 9.778, 10.321], [9.95, 0.326, 17.26], [4.309, 10.151, 13.101], [3.142, 9.329, 14.977], [8.535, 6.891, 13.432]]}, "structure_after_r2SCAN": {"cell_angstrom": [10.5, 10.5, 28.0], "elements": "Si O O O O O O Si O Si O O Si O Si Si O O O O O O O Si O Si Si Si O Si O O Si O Si O O O Si Si O O O O O O Si Si O O O O O O Si Si O O O O O Si Si O O O O Si O Si O Si O Hf Hf O Hf Hf Hf O O Hf Hf O O Hf Hf O Hf O O O O O O O Hf O Hf Hf O O O Hf O O O O O O Hf O O Hf O O O Hf O O O Hf O O O Hf O Hf O O O O O O O Hf Hf O Hf Hf O O O O Na O In O Na O O Na In Na O Na O Na", "tags": "00010101010100010110011010101001110000010110100111100011001011001011111012222121222122121121212221111221221122111111122222211221112121211221211111111111111111", "positions_angstrom": [[4.192, 7.309, 6.181], [10.113, 2.678, 6.857], [5.676, 0.878, 5.059], [3.985, 5.696, 12.625], [7.445, 2.252, 6.565], [2.951, 7.975, 12.078], [2.158, 2.069, 6.336], [7.29, 9.397, 10.04], [2.629, 6.923, 5.954], [10.074, 1.189, 14.389], [1.363, 6.406, 8.282], [1.997, 5.89, 10.765], [7.486, 5.762, 8.516], [6.693, 7.176, 8.403], [5.198, 10.013, 5.878], [7.669, 1.85, 10.017], [8.448, 8.192, 6.315], [7.627, 5.246, 10.007], [8.466, 8.594, 16.604], [10.499, 6.681, 5.914], [5.989, 3.708, 5.191], [3.654, 3.045, 10.272], [0.011, 7.586, 10.06], [3.377, 1.341, 7.132], [1.815, 10.239, 12.462], [1.363, 6.176, 6.654], [0.705, 0.636, 11.727], [5.959, 2.256, 5.942], [4.527, 0.796, 11.285], [1.162, 3.162, 7.017], [6.44, 9.789, 6.9], [5.354, 9.5, 16.77], [0.731, 6.16, 9.775], [10.261, 10.113, 10.861], [8.837, 1.728, 7.162], [5.156, 6.067, 5.822], [8.263, 9.516, 8.718], [6.666, 4.734, 7.562], [5.213, 7.354, 9.019], [8.841, 4.57, 10.917], [4.788, 8.552, 5.275], [5.607, 3.068, 12.19], [4.448, 6.566, 10.177], [4.737, 2.256, 7.042], [6.17, 2.401, 9.747], [1.644, 3.34, 8.573], [6.424, 5.077, 5.968], [4.984, 2.243, 10.885], [10.261, 8.111, 12.608], [4.385, 4.753, 14.917], [8.509, 2.936, 10.88], [8.926, 6.031, 7.832], [8.643, 1.626, 8.77], [3.774, 10.405, 6.548], [3.744, 6.094, 14.208], [8.242, 7.044, 16.762], [4.245, 7.67, 7.779], [7.83, 5.786, 5.467], [5.742, 8.811, 9.825], [1.404, 4.589, 6.331], [8.8, 4.99, 12.421], [9.815, 8.569, 11.136], [8.938, 6.659, 6.322], [8.978, 0.225, 6.55], [10.338, 1.508, 12.789], [2.813, 1.052, 8.629], [10.207, 4.933, 10.062], [2.367, 2.319, 9.615], [1.362, 1.704, 10.696], [3.32, 6.568, 11.396], [8.17, 8.436, 11.043], [8.029, 9.513, 7.107], [7.363, 6.178, 17.837], [9.268, 1.417, 22.332], [4.02, 9.25, 21.231], [0.522, 7.811, 22.755], [5.769, 1.415, 22.332], [5.75, 5.758, 16.423], [9.268, 6.666, 22.33], [3.879, 9.32, 18.957], [2.27, 8.134, 20.938], [7.518, 9.253, 21.234], [2.27, 6.663, 22.328], [4.414, 1.358, 18.719], [0.516, 5.37, 22.697], [0.519, 4.0, 21.229], [9.103, 4.825, 18.522], [7.514, 5.373, 22.704], [2.182, 0.68, 15.445], [2.075, 4.571, 16.833], [7.52, 2.565, 22.758], [0.702, 1.57, 18.891], [5.77, 2.886, 20.942], [0.41, 9.354, 19.102], [7.52, 7.814, 22.758], [4.019, 7.811, 22.756], [7.518, 4.003, 21.232], [0.552, 4.402, 19.02], [0.018, 8.866, 17.231], [5.792, 10.275, 18.591], [7.616, 9.657, 19.139], [2.269, 2.883, 20.937], [4.017, 2.562, 22.756], [0.858, 5.997, 16.088], [7.514, 0.124, 22.706], [9.257, 0.164, 20.747], [4.076, 4.075, 19.106], [5.964, 3.836, 16.779], [0.522, 2.562, 22.756], [2.265, 0.159, 20.746], [2.456, 0.538, 18.708], [2.051, 9.833, 17.075], [4.438, 6.64, 17.621], [3.691, 8.42, 16.803], [2.462, 1.832, 17.054], [2.151, 6.356, 14.377], [0.414, 10.276, 14.638], [0.52, 9.25, 21.23], [9.268, 8.138, 20.943], [5.764, 0.162, 20.746], [0.516, 0.12, 22.699], [4.019, 4.0, 21.229], [2.266, 5.409, 20.745], [6.994, 1.39, 18.075], [8.528, 1.418, 14.647], [5.769, 6.663, 22.331], [5.763, 5.412, 20.744], [5.692, 2.996, 18.572], [0.595, 2.129, 15.306], [0.358, 7.831, 15.326], [4.02, 0.12, 22.702], [9.965, 4.544, 16.432], [5.77, 8.136, 20.943], [3.664, 1.407, 14.377], [9.257, 5.413, 20.745], [0.763, 3.011, 17.335], [9.098, 0.886, 18.754], [9.269, 2.887, 20.943], [2.269, 1.414, 22.329], [1.438, 8.518, 13.69], [4.019, 5.369, 22.701], [7.491, 6.421, 15.432], [7.403, 3.951, 19.191], [9.259, 2.817, 17.971], [7.476, -0.13, 15.887], [1.869, 7.207, 17.425], [2.723, 5.588, 18.619], [7.39, 0.388, 10.706], [7.995, 2.91, 13.029], [9.758, 6.728, 17.469], [4.607, 7.164, 15.078], [8.044, 2.989, 16.142], [4.389, 3.105, 13.756], [3.296, 9.771, 10.332], [9.705, 0.194, 17.071], [4.178, 10.05, 13.054], [2.947, 9.239, 14.901], [8.46, 6.885, 13.419]]}, "run_times": ["melt and quench of 2 cells with the learned potential PET-MAD, 64 runs (158 atoms): 2,750 to 7,012 s each on 4 vCPUs (AMD EPYC, Intel Xeon).", "r²SCAN relaxation, 126 runs (158 atoms): 117 to 786 s each on 16 vCPUs (AMD EPYC, Intel Xeon).", "HSE06 single point, 4 runs (158 atoms): 365 to 646 s each on 16 vCPUs (AMD EPYC)."]}